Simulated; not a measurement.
{"formula": "Zr3TaCr8", "space_group": "R3m", "property": "magnetic ground state among collinear orders", "method": {"name": "r²SCAN", "program": "dft", "known_error": "On metals of V to Ni other than oxides and halides in our tests, it told rightly whether a magnet has a net moment or is an antiferromagnet in 82 of 96, made strong magnets' net moments 14% too large on average, and gave moments to 13 of 22 that have no magnetic order. Its competing phases and elements may have used any of our builds. Put on one zero, their energies agreed within 0.13 meV per atom in nine of ten, but about one magnetic run in fifty ended in another state."}, "notes": ["The moments are spins alone, and a site's is that within a sphere whose radius is about 0.4 of its atom's shortest bond.", "A label such as Zr1 counts that element's sites, in the structure's order.", "The values with spin–orbit coupling rest on a further run, with no atom moved and the spins started along c. All the others leave it out.", "r²SCAN puts the magnetic metals Cr, Fe and Co too low in energy beside many of their compounds, so one that has been made can seem unstable, most of all where that element is among its competing phases.", "Plain r²SCAN's moments in the antiferromagnetic metals that we tested were about right where the measured ones are large, but 1 to 2 μB too high where those are about 2 μB or less. Plain r²SCAN also gives moments, small or large, to many metals that have no magnetic order."], "caution": "Some of these results are doubtful; see the notes after them.", "structure": {"cell": {"a": 4.999, "c": 24.509}, "sites": [["Zr", "3a", 0, 0, 0], ["Zr", "3a", 0, 0, 0.1256], ["Zr", "3a", 0, 0, 0.5014], ["Ta", "3a", 0, 0, 0.6254], ["Cr", "3a", 0, 0, 0.3128], ["Cr", "3a", 0, 0, 0.813], ["Cr", "9b", 0.1669, 0.8331, 0.898], ["Cr", "9b", 0.1668, 0.8332, 0.3948]], "relaxed_in": "r²SCAN", "starting_structure": "a calculated one, made by putting other elements into a structure from the Materials Project or the Crystallography Open Database and relaxing it with the learned potential PET-OMat"}, "values": {"magnetic_order": "antiferromagnetic", "kind_of_order_is_decided_in_this_method": true, "net_moment_μB_per_formula_unit": 0.0, "site_moments_μB": {"Zr1": [0.1, -0.1], "Ta": [0.11, -0.11], "Cr2": [1.4, -1.4], "Cr3": [0.86, -0.86, 0.37, -0.37], "Cr4": [1.02, -1.02, 0.41, -0.41]}, "with_spin_orbit": {"sizes_of_spin_moments_μB": {"Cr": {"from": 0.01, "to": 1.37}}}, "without_it_on_the_same_k_points": {"sizes_of_spin_moments_μB": {"Cr": {"from": 0.01, "to": 1.38}}}, "list_of_orders": [{"order": "the ground state's order (spins opposed in 1/3 of the Cr4–Cr4 pairs at 2.49 Å and 1/3 of the Cr3–Cr3 pairs at 2.49 Å)", "energy_meV_per_magnetic_atom": -5.8}, {"order": "spins opposed in 2/3 of the Cr4–Cr4 pairs at 2.49 Å (0.5 to 0.9 μB on only 5/7 of the Cr)", "energy_meV_per_magnetic_atom": -0.5}, {"order": "spins opposed in 2/3 of the Cr3–Cr3 pairs at 2.49 Å (0.3 to 0.9 μB on only 5/7 of the Cr)", "energy_meV_per_magnetic_atom": -0.3}, {"order": "parallel spins on Cr2 (0.9 μB on only 1/7 of the Cr)", "energy_meV_per_magnetic_atom": 0}]}, "ground_state": {"method": "r²SCAN", "program": "dft", "energy_above_hull_meV_per_atom": 147}, "notes_on_the_results": {"notes": ["By their coarse meshes of k-points, the list's energies can be several meV off.", "Spins are opposed in all of the Cr2–Cr4 pairs at 2.53 Å and in all of the Cr2–Cr3 pairs at 2.53 Å. The spins form alternating (101) layers, 1.1 to 2.1 Å apart.", "This is the lowest state found from 20 collinear starts. The list's distances and energies, per magnetic atom, are from rougher runs with fewer k-points, on the structure relaxed from parallel spins. With the two compared states relaxed and with the full k-points, this state lies 8.6 meV per magnetic atom below the state whose large Cr spins are parallel. The list leaves out the state without moments, which lies at +1.6. The atoms that count as magnetic here are 3/8 of the Cr.", "In its magnetic order, a distortion strains the crystal by up to 0.4%, which is averaged out in the structure that is given."]}}